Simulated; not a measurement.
{"formula": "GaN", "space_group": "P6_3mc", "property": "point defect", "of": {"defect": "C on N's site"}, "method": {"name": "r²SCAN supercell at one k-point, searched from several starting structures in PBEsol, corrected for its size, and set against HSE06's band edges, with the energies of the states that are stable or nearly so from a larger supercell of 140 atoms", "program": "VASP 6.6.1, with our DFT code for the band edges and the permittivity, and pydefect 0.10.1 for the correction", "known_error": "Twenty-four acceptors' levels were 0.26 eV from measured ones on average, and mostly too deep; formation energies were 0.5 eV off for Schottky and Frenkel pairs, nearly all in halides, and a like calculation of neutral oxygen vacancies was 0.8 eV off; those tests had no larger supercell, with which 21 acceptors' error fell from 0.22 to 0.16 eV."}, "notes": ["Charges from +1 to −1 were calculated, in a supercell of 72 atoms whose images lie 9.5 Å apart. There, at one mean-value k-point, away from Γ, VASP relaxed ten defect structures with PBEsol, and then, with r²SCAN, the best at each charge that the defect held. A relaxation stops, often at its first step in the second functional, once it is predicted to gain under 4 meV more in the first or 8 meV in the second, and that gain is counted. One that runs out of steps may have up to 50 meV left. The size correction (after Kumagai and Oba) uses a static permittivity of 9.6 to 10.6 by axis.", "N₂ is taken as no richer than at 1000 K and 1 bar, and all else is at 0 K.", "The remaining notes are on the crystal's structure and ground state.", "The gap in r²SCAN is typically 20 to 30% too narrow, by our tests."], "caution": "Some of these results are doubtful; see the notes after them.", "structure": {"cell": {"a": 3.183, "c": 5.183}, "sites": [["Ga", "2b", "1/3", "2/3", 0], ["N", "2b", "1/3", "2/3", 0.3768]], "relaxed_in": "r²SCAN", "starting_structure": "a calculated one from the Materials Project"}, "values": {"host_band_gap_eV": 3.2, "stable_charges": [0, -1], "transition_levels": [{"charges": "0/-1", "above_valence_band_eV": 0.97, "below_conduction_band_eV": 2.23}], "formation_energy_with_fermi_level_at_valence_band_top_eV": {"+1": 2.71, "0": 2.6, "-1": 3.57}, "formation_energy_with_fermi_level_in_mid_gap_eV": 1.97, "growth_for_these_energies": {"favours_the_defect": "most", "chemical_potentials_from_elements_at_0_K_eV": {"C": 0.0, "N": -1.31}, "in_equilibrium_with": ["elemental C", "elemental Ga"]}, "unpaired_electrons": {"0": 1, "-1": 0}, "capture_of_a_carrier": {"charge_before": 0, "captures": "electron", "zero_phonon_line_eV": 2.23, "relaxation_energy_eV": 0.35, "mean_phonon_energy_meV": 64, "huang_rhys_factor": 5.4, "classical_barrier_to_nonradiative_capture_eV": 2.56, "emission_peak_if_radiative_eV": 1.88, "emission_width_at_300_K_eV": 0.38}}, "measured": ["Measured on GaN (P63mc): defect level above the valence band 0.9 eV (for C, acceptor, C on N site).", "Measured on GaN (P63mc): defect level above the valence band 0.916 eV (for C, acceptor, -/0 transition level, C on N site).", "Measured on GaN (P63mc): defect level above the valence band 0.916 eV (for C, acceptor, -/0 transition, C on N site).", "Measured on GaN (P63mc): defect level below the conduction band 3.28 eV (for C, acceptor, C on N site related, n-type GaN, DLOS)."], "ground_state": {"method": "r²SCAN", "program": "our DFT code", "energy_above_hull_meV_per_atom": 0, "magnetic_order": "none"}, "notes_on_the_results": {"notes": ["Aligned by the mean electrostatic potential, HSE06's valence-band top lies 0.56 eV below r²SCAN's, and its conduction-band bottom 0.30 eV above r²SCAN's, whose gap is 2.34 eV with the supercell's settings. Unless it is said below, a deep level stays put while those edges move, so its depth changes by that edge's shift.", "With r²SCAN, VASP also relaxed the states that are stable or nearly so in a larger supercell, of 140 atoms whose images lie 12.2 Å apart, and corrected them likewise. That changed their energies by +0.08 eV at +1, +0.11 eV at 0, +0.17 eV at 0 with the hole trapped and −0.06 eV at −1. The results include those changes, while the structures, the relaxation that follows a capture and any other state's energy are the first cell's. Counting from the valence-band top, the first cell alone gave (0/−1) at 1.14 eV. A still larger cell might move (0/−1) by up to as much again, either way.", "No positive state was found to be stable in the gap (though the crossing (+1/0) lies only 0.11 eV inside the valence band).", "At a charge of −1, it has 4 Ga at 1.92 Å, where N had 4 Ga at 1.95 Å. At a charge of 0, with one unpaired electron, it has 4 Ga at 1.95 to 1.99 Å, where N had 4 Ga at 1.95 Å.", "At a charge of 0 the defect can capture an electron from the conduction-band bottom, which frees 2.23 eV. The atoms then move, by 1.0 amu^½ Å in mass-weighted distance, and give 0.35 eV to phonons, so the emission peaks at 1.88 eV. Of that relaxation, 0.16 eV is the correction for the cell's size, mostly for the ions' polarisation beyond it. The motion and its forces are only those within the cell. By the forces that set off that motion, the phonons' mean energy is 64 meV, and so the Huang–Rhys factor is 5.4. That makes the band 0.35 eV wide at half its height in the cold, and 0.38 eV at 300 K. The two states' parabolas cross 2.6 eV up, which is the classical barrier to capture without light. Any error in HSE06's gap passes into these energies. Stiff modes rule the phonons' mean energy, so the Huang–Rhys factor is a lower bound. In our tests in GaN, this method's emission peaks were 0.15 to 0.9 eV too low.", "At a charge of +1, where it isn't stable, the last carriers may be the band's own, which only so small a cell holds near the defect. Only the nearest neighbours are listed, so longer bonds may be left out. HSE06 often makes so wide a gap too narrow, by a few tenths of an eV or, in the widest, by over 2 eV, so levels may lie further from one edge or both than is given, and one just inside the true gap may be missed. The edges' error also passes into the formation energies of charged states, and of those with a shallow or localised carrier."]}, "run_times": {"this_property": ["Our DFT code, r²SCAN single point (4 atoms, 245 k-points): 5 s on 4 vCPUs (AMD EPYC).", "Our DFT code, HSE06 single point (4 atoms, 245 k-points): 9 s on 16 vCPUs (AMD EPYC).", "Our DFT code, r²SCAN single point with band energies (4 atoms, 486 k-points, bands at 4 k-points): 3 s on 4 vCPUs (AMD EPYC).", "Our DFT code, r²SCAN DFPT Γ-point phonons, permittivity and Born charges with their ground state (4 atoms, 486 k-points, 486-point k-mesh for the density and further k-points of its own for the field's response): 17 s on 4 vCPUs (AMD EPYC).", "pydefect, finite-size charge corrections, 20 runs: 2 to 4 s each on 4 vCPUs, summing to 48 s.", "Its runs, timed or not, include those on the perfect crystal, and any on an element, but not those behind its hull of competing phases."]}}